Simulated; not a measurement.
{"formula": "Y2(CN2)3", "space_group": "C2/m", "property": "point defect", "of": {"defect": "Y vacancy"}, "method": {"name": "HSE06 supercell at one k-point, with the atoms held where r²SCAN left them after a search in PBEsol, and corrected for its size", "program": "VASP 6.6.1, with our DFT code for the band gap and the permittivities, and pydefect 0.10.1 for the correction", "known_error": "This sort of defect wasn't checked systematically, but donors' levels deeper than 0.1 eV were 0.3 eV from measured ones on average, and anion vacancies' 0.5 eV; it binds localised holes less deeply than our study in r²SCAN, by up to 2 eV in the widest gaps."}, "notes": ["Charges from +3 to −3 were calculated, in a supercell of 66 atoms whose images lie 10.1 Å apart. There, at one mean-value k-point, away from Γ, VASP relaxed 45 defect structures with PBEsol, and then, with r²SCAN, the best at each charge that the defect held. A relaxation stops, often at its first step in the second functional, once it is predicted to gain under 4 meV more in the first or 8 meV in the second, and that gain is counted. One that runs out of steps may have up to 50 meV left. The size correction (after Kumagai and Oba) uses a static permittivity of 7.9 to 15.9 by axis.", "At a charge of −1 or above, the vacancy's holes can bond the anions around it in many ways. So further starting structures brought those anions together, or moved one towards the empty site. The most promising new structures, if any, were also relaxed in r²SCAN, and count where it finds them clearly lower. A still lower one isn't ruled out.", "Only the nearest neighbours are listed, so longer bonds may be left out.", "The remaining notes are on the crystal's structure and ground state.", "The gap in r²SCAN is typically 20 to 30% too narrow, by our tests."], "caution": "Some of these results are doubtful; see the notes after them.", "structure": {"cell": {"a": 14.299, "b": 3.779, "c": 5.22, "beta": 95.95}, "sites": [["Y", "4i", 0.1342, 0, 0.5704], ["C", "2a", 0, 0, 0], ["C", "4i", 0.3284, 0, 0.9057], ["N", "4i", 0.0118, 0, 0.2354], ["N", "4i", 0.31, 0, 0.6682], ["N", "4i", 0.3434, 0, 0.1377]], "relaxed_in": "r²SCAN", "starting_structure": "a calculated one from the Materials Cloud three-dimensional crystals database, as copied in the data set Massive Atomic Diversity"}, "values": {"host_band_gap_eV": 3.57, "stable_charges": [0, -1, -2, -3], "further_charges_may_be_stable": true, "transition_levels": [{"charges": "0/-1", "above_valence_band_eV": null, "below_conduction_band_eV": null}, {"charges": "-1/-2", "above_valence_band_eV": 1.13, "below_conduction_band_eV": 2.43}, {"charges": "-2/-3", "above_valence_band_eV": 1.39, "below_conduction_band_eV": 2.18}]}, "ground_state": {"method": "r²SCAN", "program": "our DFT code", "energy_above_hull_meV_per_atom": 0, "magnetic_order": "none"}, "notes_on_the_results": {"notes": ["VASP then ran HSE06 on four of the defect's structures and on the perfect cell, with the atoms held. Those are the states that were stable in r²SCAN or might become so, and the hybrid hasn't tested any other charge. The valence-band top is the perfect cell's highest level, moved by r²SCAN's step from its k-point to the true top, and the gap of 3.6 eV is HSE06's by our DFT code.", "As the Fermi level rises through the gap, the defect's charge goes from 0 to −1, then −2, then −3. (0/−1) isn't settled: at a charge of 0, its hole might trap itself in so polar a crystal, and no distortion that would trap it was calculated. (−1/−2) lies 1.13 eV above the valence-band top and 2.43 eV below the conduction-band bottom. (−2/−3) lies 1.39 eV above the valence-band top and 2.18 eV below the conduction-band bottom. It isn't known whether the defect can turn positive.", "Counting from the valence-band top, the study from r²SCAN's energies, in the same gap, has (0/−1) not settled; (−1/−2) unsettled at 0.41 eV; (−2/−3) at 1.84 eV. That study's energy at a charge of −2 isn't plain r²SCAN's, whose self-interaction tends to spread a carrier. The trapped hole's energy is taken from its orbital, as calculated in the same structure without that carrier.", "At a charge of −3, its 7 nearest N (at first 2.34 to 2.51 Å away) move about 0.25 Å outwards. At a charge of −2, with one unpaired electron and 57% of the atoms' spin on two N, its 7 nearest N (at first 2.34 to 2.51 Å away) move about 0.25 Å outwards. At a charge of −1, one N atom nearby moves 2.1 Å, into the empty site, and then has 1 N at 1.11 Å, while one other N atom moves 1.5 Å towards the site.", "At a charge of +1, HSE06 leaves a force of 1.1 eV/Å, net of any in the perfect cell, on an atom of a localised state that misses being stable by 0.37 eV, so that state might gain up to some tenths of an eV by relaxing. With self-interaction taken out, the study in r²SCAN traps a hole 1.84 eV from the valence-band top, at a charge of −2. Methods can differ by half an eV or more on such a carrier, even on one structure.", "HSE06 often makes so wide a gap too narrow, by a few tenths of an eV or, in the widest, by over 2 eV, so levels may lie further from one edge or both than is given, and one just inside the true gap may be missed."]}, "run_times": {"this_property": ["Our DFT code, r²SCAN single point (11 atoms, 72 k-points): 6 s on 4 vCPUs (Intel Xeon).", "Our DFT code, HSE06 single point with band energies (11 atoms, 72 k-points, bands at 3 k-points): 37 s on 16 vCPUs (AMD EPYC).", "Our DFT code, r²SCAN single point with band energies (11 atoms, 162 k-points, bands at 4 k-points): 8 s on 4 vCPUs (AMD EPYC).", "Our DFT code, r²SCAN DFPT Γ-point phonons, permittivity and Born charges with their ground state (11 atoms, 135 k-points, further k-points of its own for the field's response): 19 s on 16 vCPUs (AMD EPYC).", "pydefect, finite-size charge corrections, 67 runs: 2 to 4 s each on 4 vCPUs, summing to 2.4 min.", "Its runs, timed or not, include those on the perfect crystal, and the semilocal search for the defect's structures."]}}